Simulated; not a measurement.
{"formula": "ZrTiO4", "space_group": "P1", "property": "Bader charges", "method": {"name": "r²SCAN, with Bader's analysis of the density", "program": "our DFT code", "known_error": "In our tests on over 100 crystals, our DFT code's and VASP's mean charges of an element differed by 0.01 e in the median, and by about 0.3 e at most, in perchlorates, where our DFT code's match a calculation with all the electrons."}, "notes": ["Sites are numbered by element in the order of the structure's list, and are given only where an element's atoms differ by 0.05 e or more.", "A Bader charge is not an oxidation state: in a salt it's usually smaller, and in an alloy it also counts how the atoms share the space.", "Our own script averages the atoms' charges, and gives any maximum of the density on a bond between two like atoms of a non-metal or metalloid to those atoms.", "The remaining notes are on the crystal's structure and ground state.", "In a wide-gap oxide of Ti, V, Nb, Ta, Mo or W, the gap in r²SCAN is typically 0 to 15% below the measured edge of absorption, by our tests."], "structure": {"cell": {"a": 4.911, "b": 5.388, "c": 10.003, "alpha": 94.71, "beta": 92.35, "gamma": 91.24}, "sites": [["Zr", "1a", 0, 0, 0], ["Zr", "1a", 0.0195, 0.0175, 0.5007], ["Zr", "1a", 0.4355, 0.5023, 0.0041], ["Zr", "1a", 0.9476, 0.5771, 0.7197], ["Ti", "1a", 0.4733, 0.4774, 0.4781], ["Ti", "1a", 0.4937, 0.1166, 0.7422], ["Ti", "1a", 0.521, 0.0763, 0.2339], ["Ti", "1a", 0.9761, 0.5894, 0.2366], ["O", "1a", 0.1769, 0.6933, 0.8917], ["O", "1a", 0.177, 0.332, 0.1395], ["O", "1a", 0.2146, 0.665, 0.3951], ["O", "1a", 0.2295, 0.8802, 0.6532], ["O", "1a", 0.237, 0.3634, 0.6153], ["O", "1a", 0.2344, 0.1975, 0.8783], ["O", "1a", 0.2722, 0.8297, 0.145], ["O", "1a", 0.3112, 0.1639, 0.3842], ["O", "1a", 0.6568, 0.1758, 0.0735], ["O", "1a", 0.6657, 0.4201, 0.8334], ["O", "1a", 0.7102, 0.411, 0.3192], ["O", "1a", 0.7238, 0.2316, 0.594], ["O", "1a", 0.7392, 0.7099, 0.556], ["O", "1a", 0.7397, 0.9183, 0.8191], ["O", "1a", 0.7855, 0.6845, 0.081], ["O", "1a", 0.7993, 0.9164, 0.3145]], "relaxed_in": "r²SCAN", "starting_structure": "a calculated one from the Alexandria database"}, "values": {"mean_charges_e": {"Zr": 2.7, "Ti": 2.35, "O": -1.26}, "charges_of_unlike_sites_e": {"O1": -1.29, "O2": -1.3, "O3": -1.2, "O4": -1.26, "O5": -1.3, "O6": -1.27, "O7": -1.3, "O8": -1.23, "O9": -1.28, "O10": -1.27, "O11": -1.22, "O12": -1.32, "O13": -1.25, "O14": -1.22, "O15": -1.27, "O16": -1.22}, "mean_basin_volumes_Å3": {"Zr": 10.0, "Ti": 7.0, "O": 12.2}}, "ground_state": {"method": "r²SCAN", "program": "our DFT code", "energy_above_hull_meV_per_atom": 21, "magnetic_order": "none"}, "notes_on_the_results": {"notes": ["The remaining notes are on the crystal's structure and ground state.", "Another structure of this formula, one from Alexandria in space group P2/c, lies 17 meV per atom below the crystal."]}, "run_times": {"this_property": ["Our DFT code, r²SCAN single point with Bader charges (24 atoms, 150 k-points): 24 s on 16 vCPUs (AMD EPYC)."]}}